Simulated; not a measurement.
{"formula": "Al4B6O15", "space_group": "R3", "property": "point defect", "of": {"defect": "interstitial B"}, "method": {"name": "DD-RSH-CAM supercell at one k-point, with the atoms held where r²SCAN left them after a search in PBEsol, and corrected for its size", "program": "VASP 6.6.1, with our DFT code for the band gap and the permittivities, and pydefect 0.10.1 for the correction", "known_error": "This sort of defect wasn't checked systematically, but donors' levels deeper than 0.1 eV were 0.4 eV from measured ones on average, and anion vacancies' 0.2 eV."}, "notes": ["The remaining notes are on the crystal's structure and ground state.", "The gap in r²SCAN is typically 20 to 30% too narrow, by our tests."], "caution": "Some of these results are doubtful; see the notes after them.", "structure": {"cell": {"a": 11.44, "c": 6.48}, "sites": [["Al", "3a", 0, 0, 0], ["Al", "9b", 0.0243, 0.7675, 0.0578], ["B", "9b", 0.185, 0.0422, 0.3136], ["B", "9b", 0.1968, 0.1356, 0.6579], ["O", "9b", 0.0578, 0.155, 0.1805], ["O", "9b", 0.0702, 0.6844, 0.2594], ["O", "9b", 0.1549, 0.1176, 0.8594], ["O", "9b", 0.1622, 0.0274, 0.5254], ["O", "9b", 0.1748, 0.7979, 0.8999]], "relaxed_in": "r²SCAN", "starting_structure": "a calculated one from the Materials Project"}, "values": {"host_band_gap_eV": 10.43, "stable_charges": [3, 1, 0, -1, -2, -3], "further_charges_may_be_stable": true, "transition_levels": [{"charges": "+3/+1", "above_valence_band_eV": 4.54, "below_conduction_band_eV": 5.89}, {"charges": "+1/0", "above_valence_band_eV": 5.58, "below_conduction_band_eV": 4.85}, {"charges": "0/-1", "above_valence_band_eV": 6.65, "below_conduction_band_eV": 3.78}, {"charges": "-1/-2", "above_valence_band_eV": 9.2, "below_conduction_band_eV": 1.23}, {"charges": "-2/-3", "above_valence_band_eV": 9.29, "below_conduction_band_eV": 1.15}]}, "ground_state": {"method": "r²SCAN", "program": "our DFT code", "energy_above_hull_meV_per_atom": 0, "magnetic_order": "none"}, "notes_on_the_results": {"notes": ["Charges from +3 to −3 were calculated, in a supercell of 100 atoms whose images lie 10.9 Å apart. There, at one mean-value k-point, away from Γ, VASP relaxed about 47 defect structures with PBEsol, and then, with r²SCAN, the best at each charge that the defect held. A relaxation stops, often at its first step in the second functional, once it is predicted to gain under 4 meV more in the first or 8 meV in the second, and that gain is counted. One that runs out of steps may have up to 50 meV left. The size correction (after Kumagai and Oba) uses a static permittivity of 5.2 to 6.0 by axis.", "VASP then ran DD-RSH-CAM on nine of the defect's structures and on the perfect cell, with the atoms held. Those are the states that were stable in r²SCAN or might become so, and the hybrid hasn't tested any other charge. The valence-band top is the perfect cell's highest level, moved by r²SCAN's step from its k-point to the true top, and the gap of 10.4 eV is DD-RSH-CAM's by our DFT code. DD-RSH-CAM's share of exact exchange falls from 100% at short range to 39% at long range, which is the inverse of the crystal's electronic permittivity, and is half way between at 0.3 Å.", "As the Fermi level rises through the gap, the defect's charge goes from +3 to +1, then 0, then −1, then −2, then −3. (+3/+1) lies 4.54 eV above the valence-band top and 5.89 eV below the conduction-band bottom. It takes more than one electron at once (negative U), and there the charge +2 lies 0.92 eV higher. (+1/0) lies 5.58 eV above the valence-band top and 4.85 eV below the conduction-band bottom. (0/−1) lies 6.65 eV above the valence-band top and 3.78 eV below the conduction-band bottom. (−1/−2) lies 9.20 eV above the valence-band top and 1.23 eV below the conduction-band bottom. (−2/−3) lies 9.29 eV above the valence-band top and 1.15 eV below the conduction-band bottom.", "At a charge of +3, it has 3 O at 1.39 Å, and one Al atom has moved 2.1 Å away from it. At a charge of +1, it has 1 O at 1.24 Å, and one O atom has moved 1.3 Å off its site. At a charge of 0, with one unpaired electron and 63% of the atoms' spin on one B, it has 1 O at 1.33 Å, and one O atom has moved 1.3 Å off its site. At a charge of −1, it has 1 O at 1.42 Å and 1 B at 1.66 Å, and one O atom has moved 1.1 Å off its site. At a charge of −2, with one unpaired electron and 51% of the atoms' spin on one B, it has 1 O at 1.57 Å and 2 B at 1.63 to 1.84 Å, and one O atom has moved 1.9 Å off its site.", "At a charge of +1, DD-RSH-CAM leaves a force of 1.0 eV/Å, net of any in the perfect cell, on an atom, so that state might gain up to some tenths of an eV by relaxing.", "Where this defect's charge is +3 or +2, an atom has left its site, or a carrier lies some way off, so the defect has no clear centre. The size correction's point charge is then put at whichever of several places, among the defect's parts, makes the correction largest. One point charge describes so extended a defect only roughly, so those energies and their levels are less sure.", "Each charge's spin was chosen at a k-point that splits degenerate levels, and in PBEsol unless another came close there, so a higher one may be the true one. Only its likeliest places were calculated, so a lower one may have been missed. At a charge of +3 it has pushed one Al so far that it may have taken that atom's site, and left that atom as the interstitial. The two may then cost less apart. Only the nearest neighbours are listed, so longer bonds may be left out.", "The charge −2 is stable by only 0.04 eV, which is within this method's error, so it may not be stable at all. In the study in r²SCAN, the last electron at a charge of −2 and −3 is bound hardly more deeply, if at all, than one that traps itself in the perfect crystal, which gains 1.02 eV with its self-interaction avoided. So it may belong or pass to the host, and those charges may not be stable. In our tests on nine oxides of Zn, Cd or main-group metals, DD-RSH-CAM's gap was always wider than the measured one, by 0.7 eV on average. So this gap may be too wide, and levels may lie nearer one edge or both than is given.", "The search started with this B in the crystal's open spaces, in a bond, and sharing a site with an atom of each element, though the outermost charges may have begun only in the open spaces. Where that left a charge with several likely forms, r²SCAN relaxed each, and chose among them. At −1 and −2 the hybrid was also run on a form or spin that lay a little higher, and took the lower by its own energies. A lower form that none of the starts leads to isn't ruled out."]}, "run_times": {"this_property": ["Our DFT code, r²SCAN DFPT permittivity and Born charges with their ground state (25 atoms, 54 k-points, further k-points of its own for the field's response): 9 s on 16 vCPUs (AMD EPYC).", "Our DFT code, RPA@r²SCAN dielectric matrix at one q-point with its ground state (25 atoms, 2 k-points, 1,021 empty bands, 150 eV screening cutoff): 19 s on 16 vCPUs (AMD EPYC).", "Our DFT code, DD-RSH-CAM single point (25 atoms, 3×3×3 k-mesh): 38 s on 16 vCPUs (AMD EPYC).", "Our DFT code, r²SCAN single point (25 atoms, 54 k-points): 15 s on 4 vCPUs (AMD EPYC).", "Our DFT code, HSE06 single point (25 atoms, 3×3×3 k-mesh): 25 s on 16 vCPUs (AMD EPYC).", "Our DFT code, r²SCAN single point with band energies (25 atoms, 80 k-points, bands at 4 k-points): 16 s on 4 vCPUs (AMD EPYC).", "Our DFT code, r²SCAN DFPT Γ-point phonons, permittivity and Born charges with their ground state (25 atoms, 54 k-points, further k-points of its own for the field's response): 46 s on 16 vCPUs (AMD EPYC).", "pydefect, finite-size charge corrections, 67 runs: 2 to 5 s each on 4 vCPUs, summing to 3.4 min.", "Its runs, timed or not, include those on the perfect crystal, and the semilocal search for the defect's structures."]}}